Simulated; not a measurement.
{"formula": "PtGaCrO6", "space_group": "P4_2nm", "property": "band gap", "method": {"name": "HSE06, without phonons or spin–orbit coupling", "program": "dft", "known_error": "In our tests HSE06 and r²SCAN disagreed on which magnets are half-metals, as on Co₂MnSi and Co₂FeSi, and we have no test of one spin's gap against measurement."}, "notes": ["HSE06 exaggerates a metal's splitting of the spins, and can make a half-metal of one that really has no such gap, or no moments.", "The calculation keeps the crystal's symmetry, so it could miss a gap that needs orbitals or charges to order, or atoms to pair.", "Spin–orbit coupling, which is left out, can open a gap in a partly filled 4d or 5d shell.", "The remaining notes are on the crystal's structure and ground state.", "Without a U, r²SCAN can turn an insulating oxide or halide with moments into a metal.", "r²SCAN can give a metal moments that are too large, or that the real one lacks, and can choose the wrong order."], "values": {"band_gap_eV": 0.0, "gap_of_one_spin_eV": 3.13}, "structure": {"cell": {"a": 4.47, "c": 9.033}, "sites": [["Pt", "2a", 0, 0, 0], ["Ga", "2a", 0, 0, 0.3331], ["Cr", "2a", 0, 0, 0.6648], ["O", "4c", 0.1914, 0.1914, 0.8257], ["O", "4c", 0.1909, 0.1909, 0.5034], ["O", "4c", 0.2016, 0.2016, 0.1682]], "relaxed_in": "r²SCAN", "starting_structure": "a calculated one from the Alexandria database"}, "ground_state": {"method": "r²SCAN", "program": "dft", "energy_above_hull_meV_per_atom": 37, "band_gap_eV": 0.0, "band_gap_with_spin_orbit_eV": 0.0, "magnetic_order": "ferromagnetic"}, "notes_on_the_results": {"notes": ["The bands touch, cross or nearly do, so any gap is under 0.05 eV.", "The band edges aren't followed once the gap has closed, so how far the bands overlap or have crossed is unknown.", "It is a half-metal in HSE06: the minority spin has a gap of 3.13 eV, with the Fermi level about 0.8 eV above the gap's lower edge.", "In r²SCAN it is a half-metal too.", "The remaining notes are on the crystal's structure and ground state.", "Spin–orbit coupling takes the ground state's density of states at the Fermi level from 0.08 to 0.10 per eV per atom."]}, "run_times": {"this_property": ["HSE06 single point with band energies, 2 runs (18 atoms, 72 k-points, bands at 7 k-points, spin-polarised): 5.6 to 9.0 min each on 16 vCPUs (AMD EPYC).", "PBEsol+U single point, 6 runs (18 atoms, 16 k-points, spin-polarised): 11 to 18 s each on 4 vCPUs (AMD EPYC), summing to 84 s.", "PBEsol+U search for the lowest filling of the orbitals (18 atoms, 16 k-points, spin-polarised, light settings): 63 s on 4 vCPUs (AMD EPYC).", "Together these used 4.0 vCPU-hours."]}}